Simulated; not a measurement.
{"formula": "C22H28MgN2O10", "space_group": "P-1", "property": "orbital make-up of the electronic states", "method": {"name": "r²SCAN+rVV10, with Löwdin's projections of the states", "program": "our DFT code", "known_error": "In our tests on 61 crystals, our DFT code and VASP agreed within 0.05 eV on a centre and 1 point on a share nine times in ten, but another choice of orbitals often changes a share by 10 to 60% of itself, and typically moves a centre by 0.1 eV, or by 0.3 for an early metal's d and 0.7 for a metal's p."}, "notes": ["Our DFT code projects the states on free atoms' orbitals, made orthogonal by Löwdin's method, and our own script averages over energy, so counts and shares are approximate.", "A shell's centre is the mean energy of the middle 80% of its filled states, over all its element's atoms, and its marks are the means around their 10% and 90% points. Its count includes its share of the bonds, so a formally empty shell has one too.", "Energies are from the valence-band top, and states are counted down to −12 eV. A shell may have gaps between its marks, so its centre is a mean and needn't be a level. Weight in a distant band can pull a mark far out, and the centre too.", "The shares of the highest filled and the lowest empty state are means over any states that are degenerate with them. Those within 0.3 eV can differ, since a flatter band nearby can outweigh that state.", "The rest of the states lies in shells that aren't named, such as most elements' outer s, or in no orbital, as between the atoms. Most metals' empty p shells aren't projected on, so their neighbours' counts and shares take in part of that weight.", "The remaining notes are on the crystal's structure and ground state.", "In a crystal of molecules, the gap in r²SCAN+rVV10 was typically 35 to 45% narrower than by G₀W₀ in our tests."], "caution": "Some of these results are doubtful; see the notes after them.", "structure": {"cell": {"a": 6.915, "b": 8.9, "c": 10.64, "alpha": 75.62, "beta": 73.63, "gamma": 69.21}, "sites": [["N", "2i", 0.1022, 0.2271, 0.9286], ["H", "2i", -0.021, 0.0788, 0.6165], ["H", "2i", 0.1305, 0.2611, 0.4309], ["H", "2i", 0.1237, 0.731, 0.6967], ["H", "2i", 0.1701, 0.7302, 0.2148], ["H", "2i", 0.1911, 0.9435, 0.7609], ["H", "2i", 0.198, 0.9834, 0.5388], ["H", "2i", 0.2774, 0.4898, 0.3852], ["H", "2i", 0.3352, 0.5841, 0.8673], ["H", "2i", 0.3676, 0.8963, 0.8421], ["H", "2i", 0.3413, 0.9549, 0.3171], ["H", "2i", 0.39, 0.2487, 0.5905], ["H", "2i", 0.4412, 0.3329, 0.0362], ["H", "2i", 0.4128, 0.6563, 0.5013], ["H", "2i", 0.485, 0.6749, 0.3253], ["Mg", "1a", 0, 0, 0], ["C", "2i", 0.0431, 0.361, 0.8362], ["C", "2i", 0.0615, 0.6299, 0.7137], ["C", "2i", 0.0812, 0.3651, 0.3557], ["C", "2i", 0.1057, 0.6299, 0.2354], ["C", "2i", 0.1271, 0.4936, 0.8107], ["C", "2i", 0.165, 0.4957, 0.3294], ["C", "2i", 0.2401, 0.2217, 0.9957], ["C", "2i", 0.2735, 0.4827, 0.8843], ["C", "2i", 0.2909, 0.0731, 0.1007], ["C", "2i", 0.3308, 0.3465, 0.9765], ["C", "2i", 0.4608, 0.7341, 0.4094], ["O", "2i", 0.1303, 0.0407, 0.6154], ["O", "2i", 0.2167, 0.9606, 0.1072], ["O", "2i", 0.226, 0.89, 0.8489], ["O", "2i", 0.2961, 0.8857, 0.4021], ["O", "2i", 0.4004, 0.0708, 0.1779]], "relaxed_in": "r²SCAN+rVV10", "starting_structure": "a measured one from the Crystallography Open Database"}, "values": {"filled_shells": {"N 2p": {"electrons_per_atom": 3.6, "centre_eV": -3.83, "lower_mark_eV": -8.8, "upper_mark_eV": -0.9}, "H 1s": {"electrons_per_atom": 0.6, "centre_eV": -5.87, "lower_mark_eV": -10.5, "upper_mark_eV": -2.5}, "C 2p": {"electrons_per_atom": 2.7, "centre_eV": -4.68, "lower_mark_eV": -9.3, "upper_mark_eV": -0.8}, "O 2p": {"electrons_per_atom": 4.9, "centre_eV": -3.5, "lower_mark_eV": -7.4, "upper_mark_eV": -0.9}}, "shares_within_0.3_eV_of_the_valence_band_top_percent": {"C 2p": 88, "N 2p": 9, "O 2p": 3, "the rest": 1}, "shares_within_0.3_eV_of_the_conduction_band_bottom_percent": {"C 2p": 71, "N 2p": 18, "O 2p": 8, "the rest": 3}, "shares_of_the_highest_filled_state_percent": {"C 2p": 88, "N 2p": 9, "O 2p": 3}, "shares_of_the_lowest_empty_state_percent": {"C 2p": 73, "N 2p": 18, "O 2p": 6, "the rest": 3}}, "ground_state": {"method": "r²SCAN+rVV10", "program": "our DFT code", "energy_above_hull_meV_per_atom": 141, "magnetic_order": "none"}, "notes_on_the_results": {"notes": ["What a shell has below the lowest energy that is counted, as in the 2s bands of N, O and F, is left out, so its count can be short. That limit may run through a band here, so the marks and centres of H 1s may depend on it.", "The remaining notes are on the crystal's structure and ground state.", "Its volume ends 7% smaller than in the measured structure from which it began. The calculation leaves out thermal and zero-point expansion."]}, "run_times": {"this_property": ["Our DFT code, r²SCAN+rVV10 single point with density of states (63 atoms, 36 k-points, 378-point k-mesh for the density of states): 2.5 min on 16 vCPUs (AMD EPYC)."]}}